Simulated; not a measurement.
{"formula": "BiHfSnO6", "space_group": "P4_2nm", "property": "relaxed structure and formation energy", "method": {"name": "r²SCAN", "program": "dft", "known_error": "On oxides and halides in our tests, it missed measured formation enthalpies by 0.07 eV per atom and volumes by 1% on average. Its competing phases and elements may have used any of our builds. Put on one zero, their energies agreed within 0.13 meV per atom in nine of ten, but about one magnetic run in fifty ended in another state."}, "notes": ["A learned potential took the relaxation's first steps, and DFT finished it. No distortion of lower symmetry was looked for, except any that an order of spins or orbitals brings, so the crystal may be unstable against one.", "The values with spin–orbit coupling rest on a further run, with no atom moved. All the others leave it out. In our tests on four compounds of Pb, formation energies lay 0.12 eV per atom below measured enthalpies on average without the coupling, and 0.03 below with it.", "The hull is built from a list of measured and predicted phases of these elements, in the same method. Most of those were relaxed by a learned potential and then loosely by DFT, which in a few left the potential's cell as it was.", "In our tests the cohesive energies of 22 transition metals missed by 0.4 eV per atom on average, and a compound carries its elements' errors in proportion.", "Without spin–orbit coupling, which lowers free atoms of Tl, Pb, Bi and Po, the cohesive energy is too high.", "The states at the Fermi level are averaged over about 0.1 eV.", "A label such as O1 counts that element's sites, in the structure's order.", "Our list of phases has no other structure of this formula, so none was compared."], "caution": "Some of these results are doubtful; see the notes after them.", "structure": {"cell": {"a": 4.894, "c": 10}, "sites": [["Bi", "2a", 0, 0, 0], ["Hf", "2a", 0, 0, 0.3308], ["Sn", "2a", 0, 0, 0.6694], ["O", "4c", 0.1806, 0.1806, 0.5029], ["O", "4c", 0.1987, 0.1987, 0.824], ["O", "4c", 0.2023, 0.2023, 0.1794]], "relaxed_in": "r²SCAN", "before_relaxation": {"source": "a calculated one from the Alexandria database", "space_group": "P4_2nm", "cell": {"a": 4.951, "c": 10.088}, "sites": [["Bi", "2a", 0, 0, 0], ["Hf", "2a", 0, 0, 0.3306], ["Sn", "2a", 0, 0, 0.6697], ["O", "4c", 0.179, 0.179, 0.5018], ["O", "4c", 0.2002, 0.2002, 0.8242], ["O", "4c", 0.2012, 0.2012, 0.1808]]}}, "values": {"formation_energy_eV_per_atom": -2.163, "energy_above_hull_meV_per_atom": 104, "cohesive_energy_eV_per_atom": 5.38, "band_gap_eV": 0.0, "states_at_fermi_level_per_eV_per_atom": 0.2, "unenhanced_sommerfeld_coefficient_mJ_per_K2_per_mol_of_atoms": 0.48, "density_g_per_cm3": 8.35, "volume_Å3_per_atom": 13.3, "magnetic_order": "none", "formation_energy_with_spin_orbit_eV_per_atom": -2.103, "band_gap_with_spin_orbit_eV": 0.0, "states_at_fermi_level_with_spin_orbit_per_eV_per_atom": 0.2, "dimensions_of_bonding": 3, "is_polar": true, "nearest_neighbours_Å": {"Hf–O": 2.06, "Sn–O": 2.06, "Bi–O": 2.21}, "neighbours": {"Bi": "6 O (2 at 2.21, 2 at 2.23 and 2 at 2.28 Å) [BiO₆ octahedron, angles 76 to 104°]", "Hf": "6 O (2 at 2.06, 2 at 2.09 and 2 at 2.13 Å) [HfO₆ octahedron, angles 72 to 101°]", "Sn": "6 O (2 at 2.06, 2 at 2.07 and 2 at 2.08 Å) [SnO₆ octahedron, angles 74 to 101°]", "O1": "1 Sn at 2.08 Å, 1 Hf at 2.13 Å and 1 Bi at 2.21 Å", "O2": "1 Sn at 2.07 Å, 1 Hf at 2.09 Å and 1 Bi at 2.23 Å", "O3": "1 Hf at 2.06 Å, 1 Sn at 2.06 Å and 1 Bi at 2.28 Å"}, "shortest_distances_of_other_pairs_Å": {"Bi–Sn": 3.31, "Bi–Hf": 3.31, "Hf–Sn": 3.39}, "lowest_mixture_of_other_formulas": [{"formula": "Bi2Sn2O7", "space_group": "Cc", "share_of_atoms": 0.611, "formation_energy_eV_per_atom": -1.634, "structure_is_from": "OQMD"}, {"formula": "HfO2", "space_group": "P2_1/c", "share_of_atoms": 0.333, "formation_energy_eV_per_atom": -3.802, "structure_is_from": "the Materials Project"}, {"formula": "O2", "space_group": "C2/m", "share_of_atoms": 0.056, "formation_energy_eV_per_atom": -0.028, "structure_is_from": "the Materials Project"}], "energy_above_that_mixture_meV_per_atom": 104}, "notes_on_the_results": {"notes": ["Through its 6 O, Bi shares edges with 1 Hf and 1 Sn, and corners with 4 Hf and 4 Sn. Through its 6 O, Hf shares edges with 1 Bi and 1 Sn, and corners with 4 Bi and 4 Sn. Through its 6 O, Sn shares edges with 1 Bi and 1 Hf, and corners with 4 Bi and 4 Hf.", "The formation energy is relative to rhombohedral Bi, hcp Hf, grey Sn and O₂ molecules.", "No lower state came from starting with parallel spins.", "Its electrons could fill whole bands, but these overlap the next by at least 0.91 eV.", "By the formula's charges, its Bi has a partly filled s shell, so in the real crystal those ions may split into two valences and open a gap. In our tests BaBiO₃, SrBiO₃ and BiO₂ were metals with one Bi site, but had gaps in lower forms with two."]}, "run_times": {"relaxation_and_ground_state": ["The learned potential PET-MAD, first guess at the structure, which DFT may not use (18 atoms): 14 s on 4 vCPUs (AMD EPYC).", "r²SCAN single point, 5 runs (18 atoms): from 12 s (72 k-points, light settings) to 35 s (384 k-points) on 4 vCPUs (AMD EPYC), summing to 1.9 min.", "r²SCAN relaxation (18 atoms, 192 k-points, 5 steps): 17 s on 16 vCPUs (AMD EPYC).", "r²SCAN single point with band energies (18 atoms, 192 k-points, bands at 121 k-points): 20 s on 16 vCPUs (AMD EPYC).", "r²SCAN single point with density of states (18 atoms, 72 k-points, 576-point k-mesh for the density of states): 14 s on 16 vCPUs (AMD EPYC).", "r²SCAN+SOC single point with density of states (18 atoms, 72 k-points, 576-point k-mesh for the density of states): 42 s on 16 vCPUs (AMD EPYC).", "Together these used 33 vCPU-minutes."]}}